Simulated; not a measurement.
{"formula": "Sr2Rh2Sn", "space_group": "Fdd2", "property": "plasma frequency and Fermi velocity", "method": {"name": "r²SCAN", "program": "The DFT code and BoltzTraP2 26.3.1", "known_error": "In our tests on 28 metals, its plasma frequencies missed the measured ones by 13% in the median and were mostly too high, most of all in the magnets Fe and FeSn, at 1.7 and 2.6 times the measured."}, "notes": ["BoltzTraP2 interpolated the bands from 965 irreducible k-points. The sums over the Fermi surface are at 300 K, without spin–orbit coupling. The plasma frequency is Drude's, unscreened. All electrons are taken to have one mean free path λ, which isn't calculated. Correlations that make electrons heavier are left out."], "structure": {"cell": {"a": 10.614, "b": 15.848, "c": 5.955}, "sites": [["Sr", "16b", 0.0781, 0.201, 0], ["Rh", "16b", 0.0855, 0.1284, 0.4981], ["Sn", "8a", 0, 0, 0.2676]], "relaxed_in": "r²SCAN", "starting_structure": "a calculated one, made by putting other elements into a structure from the Materials Project or the Crystallography Open Database and relaxing it with the learned potential PET-OMat"}, "values": {"plasma_frequency_eV": 2.35, "rms_fermi_velocity_1e5_m_per_s": 2.9, "resistivity_times_mean_free_path_1e-16_ohm_m2": 28.8, "lowest_plasma_frequency_eV": 1.66, "highest_plasma_frequency_eV": 2.96, "resistivity_times_mean_free_path_along_best_axis_1e-16_ohm_m2": 20.3, "resistivity_times_mean_free_path_along_worst_axis_1e-16_ohm_m2": 47.6}, "ground_state": {"method": "r²SCAN", "program": "dft", "energy_above_hull_meV_per_atom": 39, "magnetic_order": "none"}, "notes_on_the_results": {"notes": ["The plasma frequency is 2.96 eV along b, 2.25 along a and 1.66 along c, with a root mean square of 2.35. On their own k-mesh, these sums have 0.63 states per eV and atom at the Fermi level.", "The resistivity times λ is 20.3 × 10⁻¹⁶ Ω m² along b, 29.3 along a and 47.6 along c, with a harmonic mean of 28.8.", "The remaining notes are on the crystal's structure and ground state.", "The crystal lies 39 meV per atom above another structure of this formula, one from OQMD in space group C2/c."]}, "run_times": {"this_property": ["r²SCAN single point with band energies, 7 runs (10 atoms, 192 k-points): from 11 s (bands at 70 k-points) to 64 s (bands at 320 k-points) on 16 vCPUs, summing to 4.7 min.", "BoltzTraP2, band interpolation and Boltzmann transport, 4 runs (10 atoms, 5 bands): from 3 s (70 irreducible k-points) to 7 s (433 irreducible k-points) on 4 vCPUs (Intel Xeon), summing to 19 s.", "Together these used 77 vCPU-minutes."]}}